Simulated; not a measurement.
{"formula": "C10H9Cl2N3Zn", "space_group": "P-1", "property": "refractive index and optical absorption", "method": {"name": "r²SCAN+rVV10 by independent particles, moved to HSE06's gap, without excitons, local fields, phonons or spin–orbit coupling", "program": "dft", "known_error": "In our tests on three crystals of molecules or rare-gas atoms the refractive index was 6 to 9% too high, partly because their relaxed cells are denser than the measured ones."}, "notes": ["Local fields, which are strong in a molecule or a molecular ion, would lower the index most along its bonds, and can halve the birefringence.", "The onsets rest on HSE06's gap, which is too narrow in such crystals, and leave out excitons, which lower a real edge and so take back much of that error, or reverse it. In our two tests, that gap lay 0.3 and 0.4 eV above the measured edge of absorption.", "Coordinates of k are in the reciprocal axes of the conventional cell.", "The remaining notes are on the crystal's structure and ground state.", "In a crystal of molecules, the gap in r²SCAN+rVV10 was typically 35 to 45% narrower than by G₀W₀ in our tests."], "values": {"refractive_index_at_long_wavelengths": 1.84, "electronic_permittivity": 3.39, "refractive_index_at_589_nm": 1.91, "refractive_index_at_589_nm_by_polarisation": {"at 23° from a": 1.61, "at 34° from b": 1.94, "at 45° from c": 2.15}, "birefringence_at_long_wavelengths": 0.442, "birefringence_at_589_nm": 0.535, "abbe_number": 15, "onset_of_direct_absorption_at_1_per_μm_eV": 3.93, "onset_above_band_gap_eV": 0.04, "onset_of_direct_absorption_at_10_per_μm_eV": 3.97, "direct_absorption_at_589_nm_per_μm": 0, "efficiency_of_an_ideal_solar_cell_0.5_μm_thick_by_direct_absorption_percent": 0.1}, "structure": {"cell": {"a": 7.22, "b": 8.484, "c": 9.268, "alpha": 75.61, "beta": 89.97, "gamma": 83.91}, "sites": [["Zn", "2i", 0.2407, 0.3099, 0.3442], ["C", "2i", 0.1468, 0.1626, 0.8037], ["C", "2i", 0.1534, 0.1803, 0.6523], ["C", "2i", 0.1966, 0.2902, 0.8608], ["C", "2i", 0.2459, 0.4302, 0.7648], ["C", "2i", 0.2443, 0.4418, 0.6111], ["C", "2i", 0.2683, 0.6165, 0.1258], ["C", "2i", 0.2927, 0.6454, 0.3668], ["C", "2i", 0.3089, 0.7734, 0.0644], ["C", "2i", 0.333, 0.8077, 0.3125], ["C", "2i", 0.3424, 0.8705, 0.1612], ["N", "2i", 0.2022, 0.3167, 0.5567], ["N", "2i", 0.2618, 0.5514, 0.274], ["N", "2i", 0.288, 0.5865, 0.5191], ["H", "2i", 0.1026, 0.0519, 0.8742], ["H", "2i", 0.119, 0.0837, 0.6027], ["H", "2i", 0.1935, 0.2794, 0.98], ["H", "2i", 0.2829, 0.5335, 0.8033], ["H", "2i", 0.2386, 0.5358, 0.0566], ["H", "2i", 0.3203, 0.6694, 0.5761], ["H", "2i", 0.3153, 0.8168, 0.9447], ["H", "2i", 0.3578, 0.8807, 0.3899], ["H", "2i", 0.3749, 0.9954, 0.1198], ["Cl", "2i", 0.0167, 0.2113, 0.2447], ["Cl", "2i", 0.4802, 0.8196, 0.6875]], "relaxed_in": "r²SCAN+rVV10", "starting_structure": "a measured one from the Crystallography Open Database"}, "ground_state": {"method": "r²SCAN+rVV10", "program": "dft", "energy_above_hull_meV_per_atom": 186, "magnetic_order": "none"}, "notes_on_the_results": {"notes": ["Every transition is moved up by 0.72 eV, which makes the least direct gap 3.93 eV, as in HSE06. The band gap in HSE06 is 3.89 eV, and without phonons nothing is absorbed between the two.", "The transition across r²SCAN+rVV10's least direct gap, at a point near k = (0.42, 0.4, 0.24), is weak: its Kane energy 2|p|²/m is 0.50 eV, as a mean over polarisations. The first transition at that point whose mean Kane energy is 1 eV or more lies 0.21 eV higher. But absorption is strong just above that gap, so the transition across the least direct gap doesn't describe the edge.", "Some polarisation reaches 1 per μm at 3.93 eV, and at 4.02 eV all of them do, a spread of 0.09 eV. The first polarisation lies at 45° from b and the last at 34° from a, 88° apart.", "Up to 11 eV, the mean ε₂, smoothed by 0.1 eV, has 6 peaks, of which the lowest in energy and the most prominent are 6.7 at 4.1 eV, 2.4 at 4.8 eV, 2.3 at 5.8 eV and 3.6 at 6.6 eV."]}, "run_times": {"this_property": ["HSE06 single point with band energies (50 atoms, 12 k-points, bands at 7 k-points): 29 s on 16 vCPUs (AMD EPYC).", "r²SCAN+rVV10 single point with independent-particle optics (50 atoms, 36 k-points, 218 bands, k·p interpolation between the k-points): 75 s on 16 vCPUs (Intel Xeon).", "r²SCAN+rVV10 single point with independent-particle optics (50 atoms, 36 k-points, 1 k-point for the optics, 72 empty bands): 28 s on 16 vCPUs (AMD EPYC).", "Together these used 35 vCPU-minutes."]}}